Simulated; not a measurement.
{"formula": "MgIn2S4", "space_group": "Fd-3m", "property": "point defect", "of": {"defect": "interstitial S"}, "method": {"name": "r²SCAN supercell at one k-point, searched from several starting structures in PBEsol, corrected for its size, and set against HSE06's band edges", "program": "VASP 6.6.1, with our DFT code for the band edges and the permittivity, and pydefect 0.10.1 for the correction"}, "notes": ["The remaining notes are on the crystal's structure and ground state.", "The gap in r²SCAN is typically 20 to 30% too narrow, by our tests."], "caution": "Some of these results are doubtful; see the notes after them.", "values": {"host_band_gap_eV": 2.75, "stable_charges": [4, 2, 1, 0], "further_charges_may_be_stable": true, "transition_levels": [{"charges": "+4/+2", "above_valence_band_eV": 0.47, "below_conduction_band_eV": 2.28}, {"charges": "+2/+1", "above_valence_band_eV": 0.56, "below_conduction_band_eV": 2.19}, {"charges": "+1/0", "above_valence_band_eV": 1.0, "below_conduction_band_eV": 1.75}], "formation_energy_with_fermi_level_at_valence_band_top_eV": {"+4": -1.0, "+3": -0.31, "+2": -0.05, "+1": 0.5, "0": 1.5, "-1": 4.68, "-2": 7.36}, "formation_energy_with_fermi_level_in_mid_gap_eV": 1.5, "growth_for_these_energies": {"favours_the_defect": "most", "chemical_potentials_from_elements_at_0_K_eV": {"S": 0.0}, "in_equilibrium_with": ["elemental S"]}, "opposite_growth": {"chemical_potentials_from_elements_at_0_K_eV": {"S": -1.16}, "in_equilibrium_with": ["solid MgS from the Materials Project", "solid InS from the Materials Project"], "adds_to_formation_energy_eV": 1.16}, "unpaired_electrons": {"+4": 0, "+2": 0, "+1": 1, "0": 0}, "capture_of_a_carrier": {"charge_before": 1, "captures": "electron", "zero_phonon_line_eV": 1.75, "relaxation_energy_eV": 0.51, "mean_phonon_energy_meV": 30, "huang_rhys_factor": 17.2, "classical_barrier_to_nonradiative_capture_eV": 0.76, "emission_peak_if_radiative_eV": 1.24, "emission_width_at_300_K_eV": 0.4}}, "structure": {"origin_choice": 2, "cell": {"a": 10.8}, "sites": [["Mg", "8a", 0.125, 0.125, 0.125], ["In", "16d", 0.5, 0.5, 0.5], ["S", "32e", 0.257, 0.257, 0.257]], "relaxed_in": "r²SCAN", "starting_structure": "a calculated one from the Materials Project"}, "ground_state": {"method": "r²SCAN", "program": "our DFT code", "energy_above_hull_meV_per_atom": 0, "magnetic_order": "none"}, "notes_on_the_results": {"notes": ["Charges from +4 to −2 were calculated, in a supercell of 56 atoms whose images lie 10.8 Å apart. There, at one mean-value k-point, away from Γ, VASP relaxed 23 defect structures with PBEsol, and then, with r²SCAN, the best at each charge that the defect held. A relaxation stops, often at its first step in the second functional, once it is predicted to gain under 4 meV more in the first or 8 meV in the second, and that gain is counted. One that runs out of steps may have up to 50 meV left. The size correction (after Kumagai and Oba) uses a static permittivity of 11.4.", "Aligned by the mean electrostatic potential, HSE06's valence-band top lies 0.38 eV below r²SCAN's, and its conduction-band bottom 0.17 eV above r²SCAN's, whose gap is 2.20 eV with the supercell's settings. Unless it is said below, a deep level stays put while those edges move, so its depth changes by that edge's shift.", "The level (+4/+2) takes more than one electron at once (negative U), and there the charge +3 lies 0.22 eV higher. No negative state was found to be stable in the gap (though the crossing (0/−2) lies only 0.18 eV inside the conduction band).", "At a charge of 0, it has 1 S at 2.01 Å and 1 Mg at 2.41 Å, and one S atom has moved 1.0 Å away from it. At a charge of +1, with one unpaired electron and 71% of the atoms' spin on two S, it has 1 S at 2.02 Å, and one S atom has moved 1.0 Å away from it. At a charge of +2, it has 2 S at 2.06 Å. At a charge of +4, it has 3 S at 2.06 to 2.09 Å, and one Mg atom has moved 2.0 Å away from it.", "At a charge of −2 it or the atoms near it can rearrange, but the best such structure that was found misses being stable by 0.36 eV where it comes nearest: it has 2 Mg at 2.31 Å.", "At a charge of +1 the defect can capture an electron from the conduction-band bottom, which frees 1.75 eV. The atoms then move, by 5.2 amu^½ Å in mass-weighted distance, and give 0.51 eV to phonons, so the emission peaks at 1.24 eV. Of that relaxation, 0.15 eV is the correction for the cell's size, mostly for the ions' polarisation beyond it. The motion and its forces are only those within the cell. By the forces that set off that motion, the phonons' mean energy is 30 meV, and so the Huang–Rhys factor is 17. That makes the band 0.29 eV wide at half its height in the cold, and 0.40 eV at 300 K. The two states' parabolas cross 0.76 eV up, which is the classical barrier to capture without light. Any error in HSE06's gap passes into these energies. Stiff modes rule the phonons' mean energy, so the Huang–Rhys factor is a lower bound. In our tests in GaN, this method's emission peaks were 0.15 to 0.9 eV too low.", "The search stops at a charge of +4, though the defect has more electrons to lose. So a level may be missing, and the formation energy too high where the Fermi level is low.", "With the Fermi level less than 0.25 eV above the valence-band top its energy is below zero, so it would form until it had pushed the Fermi level back.", "At a charge of −1, where it isn't stable, the last carriers may be the band's own, which only so small a cell holds near the defect. The size correction reaches 2.5 eV, so the energy at a charge of +4 and +3 is less sure. Each charge's spin was chosen at a k-point that splits degenerate levels, and in PBEsol unless another came close there, so a higher one may be the true one. Only its likeliest places were calculated, so a lower one may have been missed. At a charge of +4 it has pushed one Mg so far that it may have taken that atom's site, and left that atom as the interstitial. The two may then cost less apart. Only the nearest neighbours are listed, so longer bonds may be left out. HSE06 often makes so wide a gap too narrow, by a few tenths of an eV or, in the widest, by over 2 eV, so levels may lie further from one edge or both than is given, and one just inside the true gap may be missed. The edges' error also passes into the formation energies of charged states, and of those with a shallow or localised carrier.", "The remaining notes are on the crystal's structure and ground state.", "Only estimates put some other structures of this formula higher, so one may still be lower. They rest partly on a stored DFT result in our DFT code's r²SCAN+rVV10, shifted by a fit to the scale of our DFT code's r²SCAN, and partly on a structure that a learned potential relaxed, and DFT didn't."], "on_the_method": {"known_error": "This sort of defect wasn't checked systematically, but donors' levels deeper than 0.1 eV were 0.4 eV from measured ones on average, and anion vacancies' 0.6 eV; formation energies were 0.5 eV off for Schottky and Frenkel pairs, nearly all in halides, and a like calculation of neutral oxygen vacancies was 0.8 eV off."}}, "run_times": {"this_property": ["Our DFT code, r²SCAN single point (14 atoms, 3×3×3 k-mesh): 3 s on 4 vCPUs (Intel Xeon 6975P-C).", "Our DFT code, HSE06 single point with band energies (14 atoms, 3×3×3 k-mesh, bands at 1 k-point): 76 s on 16 vCPUs (AMD EPYC).", "Our DFT code, r²SCAN single point with band energies (14 atoms, 4×4×4 k-mesh, bands at 4 k-points): 6 s on 4 vCPUs (AMD EPYC).", "Our DFT code, r²SCAN DFPT Γ-point phonons, permittivity and Born charges with their ground state (14 atoms, 4×4×4 k-mesh, further k-points of its own for the field's response): 32 s on 16 vCPUs (AMD EPYC).", "pydefect, finite-size charge corrections, 25 runs: 2 to 3 s each on 4 vCPUs, summing to 56 s.", "Its runs, timed or not, include those on the perfect crystal, and any on an element, but not those behind its hull of competing phases."]}}